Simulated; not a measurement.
{"formula": "BaSrF2", "space_group": "R-3m", "property": "lattice thermal conductivity", "of": {"temperature_K": 600}, "method": {"name": "the phonons' Boltzmann equation with three-phonon, four-phonon and isotope scattering but none by electrons, and wave-like tunnelling between branches, on forces from r²SCAN", "program": "The DFT code, phono3py 4.13 and FourPhonon 1.3, with our own scripts for the force constants", "known_error": "In our tests near 300 K, some in PBEsol, crystals that were too anharmonic for this method or had imaginary modes came out at 0.3 to 4 times the measured value."}, "notes": ["The crystal is taken as perfectly ordered, and any mixing of its elements on one kind of site, as in a solid solution, would usually lower the conductivity, and greatly if their masses differ widely.", "In r²SCAN the crystal has no gap, or one of under 0.1 eV. Heat that electrons carry, which is most of a good metal's, is left out, and so is their scattering of phonons. In our test, InAs, InSb and black phosphorus, whose calculated gaps are under 0.1 eV, came within 13% of their measured conductivities. Cu, TiC and θ-TaN came within 15% of the lattice's part in published calculations that have that scattering, but W was 4 times as high. Al was about 2 to 3.5 times as high as published even without it. TiN, HfN, TaC and NbC, which were checked for their high values, were 4 to 9 times as high as published lattice parts.", "The supercells' electrons are smeared by 0.2 eV, which weakens any anomaly that comes from the Fermi surface.", "Wavevectors q are in the reciprocal axes of the conventional cell."], "caution": "Some of these results are doubtful; see the notes after them.", "values": {"conductivity_W_per_m_K": null}, "structure": {"cell": {"a": 4.45, "c": 19.871}, "sites": [["Ba", "3a", 0, 0, 0], ["Sr", "3b", 0, 0, 0.5], ["F", "6c", 0, 0, 0.3776]], "relaxed_in": "r²SCAN", "starting_structure": "a calculated one from the Alexandria database"}, "ground_state": {"method": "r²SCAN", "program": "dft", "energy_above_hull_meV_per_atom": 79, "magnetic_order": "none"}, "notes_on_the_results": {"notes": ["The conductivity isn't settled, since in displacements as large as thermal motion's at 600 K the cubic forces are 42.0% of the harmonic ones, and we trust force constants of the lattice at rest only up to 30%. Its phonons' widths are on average 6.5% of their frequencies. The fitted force constants give no imaginary phonon.", "The solution itself came to 2.04 W/(m K), as a mean over directions. That and the figures below may be far off, and count as no values. In our tests, crystals that were too anharmonic mostly came out at 0.4 to 0.9 times their measured conductivities, but CuI at 4 times. The force constants were fitted to the forces in 108 randomly displaced supercells, without the long-range forces of Born charges, which need a gap.", "By direction, the solution came to 1.94 W/(m K) in the plane of a and b, and 2.23 along c.", "The heat capacity is 1.44 MJ/(m³ K). In displacements as large as classical thermal motion's, the cubic forces are 42% of the harmonic ones. The strongest bonds set that figure, which says little of a loosely held atom. Over all the modes, most of which carry little heat, the phonons' widths are on average 6.5% of their frequencies, and would be 3.4% without four-phonon scattering. Four-phonon collisions make 15% of the scattering of those that carry the heat.", "Half of the heat is carried by phonons below 42 cm⁻¹, and nine tenths below 87, in a spectrum that reaches 281 and whose widest gap runs from 142 to 157. Half is carried by free paths of over 14 nm, in modes that hold 1.6% of the heat capacity. Half is carried by phonons that are faster than 2.1 km/s, and half by those that live longer than 6.3 ps. These medians follow whichever modes still carry the heat, so more scattering can raise them.", "By frequency, 20% of the heat is carried below 20 cm⁻¹, and from there, in steps of 10 cm⁻¹, the shares are 17, 11, 10, 12, 8, 7, 5 and 3%, with 5% above 100. By branch, counted from the lowest at each wavevector, the first 6 carry 32, 27, 29, 5, 4 and 1%, and the other 6 together 2%.", "These are the 8 modes with the largest shares of the heat on this mesh of 4,335 wavevectors, each with its number of equivalent wavevectors, its frequency, speed and lifetime, and their joint share: branch 3 at q = (0, 0, 1/5), ×2, 13 cm⁻¹, 4.0 km/s, 220 ps, 3.8%; branch 1 at q = (1/17, 0, 0), ×6, 11 cm⁻¹, 2.2 km/s, 130 ps, 3.3%; branch 3 at q = (1/17, 0, 1/5), ×6, 22 cm⁻¹, 3.5 km/s, 61 ps, 3.3%; branch 3 at q = (1/17, 0, 0), ×6, 20 cm⁻¹, 4.0 km/s, 30 ps, 2.7%; branch 2 at q = (0, 1/17, 1/5), ×6, 13 cm⁻¹, 2.2 km/s, 100 ps, 2.1%; branch 2 at q = (1/17, 0, 0), ×6, 11 cm⁻¹, 2.3 km/s, 56 ps, 1.5%; branch 3 at q = (0, 1/17, 1/5), ×6, 26 cm⁻¹, 4.1 km/s, 18 ps, 1.3%; branch 1 at q = (1/17, 0, 1/5), ×6, 15 cm⁻¹, 2.4 km/s, 49 ps, 1.2%. The modes nearest Γ also stand for the longer waves that the mesh misses, so their shares, and those of the lowest frequencies, depend on the mesh. The four-phonon rates are sampled at random, so the lifetime and share of a mode that is scattered mostly that way can be far off.", "It would be 20% higher without four-phonon scattering, the same with one isotope of each element, and the same by relaxation times, which treat every collision as resisting the flow. Tunnelling between modes gives 6% of it, or 0.11 W/(m K), which is left out of the shares of the heat above. Our own correction for the longest sound waves, which phono3py's mesh samples poorly, gives 8% of the conductivity. In grains of 100 nm, whose walls scatter every phonon, it is 1.50 W/(m K), or 74% as much. That includes 0.11 W/(m K) of tunnelling, which was calculated again with the walls' scattering added to the modes' widths. Of the heat in those grains, tunnelling aside, half is carried below 53 cm⁻¹ and nine tenths below 92, and the lowest three branches carry 82%. Tunnelling isn't calculated again for the mean values without four-phonon scattering and with one isotope of each element, but is held at 0.11 W/(m K).", "By the fitted force constants, the lowest optical mode at Γ is 75 cm⁻¹, moving the atoms mostly perpendicular to c, with 65% of its kinetic energy on Sr and 34% on Ba; and the lowest mode of the waves that double the cell, at q = (0, 0, 3/2), is 42 cm⁻¹, moving the atoms mostly perpendicular to c, with 84% of its kinetic energy on Ba and 16% on F. A mode can be low because its atoms are heavy, so these shares needn't show which atom is held most loosely.", "At 600 K its phonons are strongly damped. Heat then also shifts their frequencies, which is left out, and can change the value by a third or more.", "A separate calculation of its harmonic spectrum, by frozen waves, found no imaginary mode at its own wavevectors."]}, "run_times": {"this_property": ["Drawing of randomly displaced supercells: 1 s on 4 vCPUs (AMD EPYC).", "r²SCAN single point, 104 runs: from 7 s (16 atoms, 48 k-points) to 60 s (28 atoms, 36 k-points) on 16 vCPUs, summing to 32 min.", "r²SCAN single point, 8 runs (16 atoms): from 15 s (3×3×3 k-mesh) to 21 s (36 k-points) on 4 vCPUs (AMD EPYC), summing to 2.3 min.", "phono3py and FourPhonon, phonon Boltzmann transport with three-phonon scattering and randomly sampled four-phonon processes, after a fit of force constants to given forces (4 atoms, 4,335 three-phonon q-points): 3.4 min on 16 vCPUs (AMD EPYC).", "Together these used 9.5 vCPU-hours."]}}